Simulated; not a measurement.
{"formula": "CuInCl4", "space_group": "I-4", "property": "orbital make-up of the electronic states", "method": {"name": "r²SCAN+rVV10, with Löwdin's projections of the states", "program": "our DFT code", "known_error": "In our tests on 61 crystals, our DFT code and VASP agreed within 0.05 eV on a centre and 1 point on a share nine times in ten, but another choice of orbitals often changes a share by 10 to 60% of itself, and typically moves a centre by 0.1 eV, or by 0.3 for an early metal's d and 0.7 for a metal's p."}, "notes": ["Our DFT code projects the states on free atoms' orbitals, made orthogonal by Löwdin's method, and our own script averages over energy, so counts and shares are approximate.", "A shell's centre is the mean energy of the middle 80% of its filled states, over all its element's atoms, and its marks are the means around their 10% and 90% points. Its count includes its share of the bonds, so a formally empty shell has one too.", "Energies are from the valence-band top, and states are counted down to −12 eV, or −17 for In 5s, In 5p and Cl 3p. A shell may have gaps between its marks, so its centre is a mean and needn't be a level. Weight in a distant band can pull a mark far out, and the centre too.", "The shares of the highest filled and the lowest empty state are means over any states that are degenerate with them. Those within 0.3 eV can differ, since a flatter band nearby can outweigh that state.", "The rest of the states lies in shells that aren't named, such as most elements' outer s, or in no orbital, as between the atoms. Most metals' empty p shells aren't projected on, so their neighbours' counts and shares take in part of that weight.", "These states are calculated without spin–orbit coupling, which would split In 5p.", "The remaining notes are on the crystal's structure and ground state.", "r²SCAN binds monovalent Cu in halides too weakly against divalent Cu and the metal, by 0.3 to 0.5 eV for each Cu atom in our tests against measurement. So it makes the real CuCl, CuBr and CuI unstable, and halides with less Cu too stable.", "r²SCAN+rVV10 puts Cu's and Ag's filled d levels too high, so such a compound's gap is typically 1 to 2 eV too narrow, and can close."], "values": {"filled_shells": {"Cu 3d": {"electrons_per_atom": 9.8, "centre_eV": -0.39, "lower_mark_eV": -2.6, "upper_mark_eV": -0.1}, "In 5s": {"electrons_per_atom": 0.8, "centre_eV": -8.18, "lower_mark_eV": -16.4, "upper_mark_eV": -5.3}, "In 5p": {"electrons_per_atom": 1.4, "centre_eV": null, "lower_mark_eV": null, "upper_mark_eV": -3.3}, "Cl 3p": {"electrons_per_atom": 5.4, "centre_eV": -3.85, "lower_mark_eV": -5.6, "upper_mark_eV": -2.3}}, "shares_within_0.3_eV_of_the_valence_band_top_percent": {"Cu 3d": 82, "Cl 3p": 15, "In 5p": 1, "the rest": 2}, "shares_within_0.3_eV_of_the_conduction_band_bottom_percent": {"In 5s": 45, "Cl 3p": 29, "Cu 3d": 2, "In 5p": 1, "the rest": 24}, "shares_of_the_highest_filled_state_percent": {"Cu 3d": 81, "Cl 3p": 17, "the rest": 2}, "shares_of_the_lowest_empty_state_percent": {"In 5s": 45, "Cl 3p": 26, "Cu 3d": 1, "the rest": 28}}, "structure": {"cell": {"a": 5.277, "c": 10.815}, "sites": [["Cu", "2a", 0, 0, 0], ["In", "2c", 0, 0.5, 0.25], ["Cl", "8g", 0.2636, 0.2427, 0.1214]], "relaxed_in": "r²SCAN+rVV10", "starting_structure": "a calculated one, made by putting other elements into a structure from the Materials Project or the Crystallography Open Database and relaxing it with the learned potential PET-OMat"}, "ground_state": {"method": "r²SCAN+rVV10", "program": "our DFT code", "energy_above_hull_meV_per_atom": 75, "magnetic_order": "none"}, "notes_on_the_results": {"notes": ["Part of In 5p lies far down, among the s bands, which pull its lower mark down to −16.7 eV, and can pull its centre too, which comes out at −8.40 eV, so neither is given as a value."]}, "run_times": {"this_property": ["Our DFT code, r²SCAN+rVV10 single point with density of states (6 atoms, 6×6×6 k-mesh, 12×12×12 k-mesh for the density of states): 15 s on 16 vCPUs (Intel Xeon)."]}}